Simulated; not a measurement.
{"formula": "Pt2IrTe6", "space_group": "C2/m", "property": "Mössbauer parameters", "of": {"nucleus": "193Ir"}, "method": {"name": "r²SCAN+rVV10", "program": "dft", "known_error": "These runs use's own PAW data, which differ from the ground state's."}, "notes": ["Spin–orbit coupling is left out, which can move the gradients at and beside Pt, Ir and Te. In our tests it moved some heavy elements' by next to nothing, and Bi's in Bi₂Se₃ by over half."], "structure": {"cell": {"a": 12.007, "b": 3.968, "c": 10.983, "beta": 112.68}, "sites": [["Pt", "4i", 0.3334, 0, 0.6665], ["Ir", "2a", 0, 0, 0], ["Te", "4i", 0.005, 0, 0.2427], ["Te", "4i", 0.3283, 0, 0.4192], ["Te", "4i", 0.3409, 0, 0.9142]], "relaxed_in": "r²SCAN+rVV10", "starting_structure": "a calculated one from the Alexandria database"}, "values": {"sites": {"Ir": {"isomer_shift_mm_per_s": -0.44, "quadrupole_splitting_mm_per_s": 1.82, "Vzz_1e21_V_per_m2": 11.8, "asymmetry": 0.07, "Vzz_axis": "at 61° to its shortest bond (to Te)"}}}, "ground_state": {"method": "r²SCAN+rVV10", "program": "dft", "energy_above_hull_meV_per_atom": 57, "magnetic_order": "none"}, "notes_on_the_results": {"notes": ["The parameters are for atoms at rest. Velocities are for the γ ray of 73 keV. The splitting has the sign of eQVzz, for the ground level's tabulated quadrupole moment Q of +751 mb (Stone, IAEA, INDC(NDS)-0833, 2021).", "By Löwdin's projections in the DFT code, Ir's d orbitals hold 8.11 electrons, and dxy + dx²−y² − (dxz + dyz)/2 − dz² is +0.02, with z along the axis of Vzz. These counts move charge from anions to cations, so they compare only between sites with like neighbours, and to about 0.03 electron. A positive imbalance makes Vzz more positive, but uneven p orbitals, which aren't counted, often outweigh it.", "The isomer shift is against Ir metal, from the density at the nucleus by a straight line that is fitted to the measured shifts of 7 sites. So few sites make the known error itself unsure, and five of them are complex ions, which we calculated in salts of our own choice.", "The remaining notes are on the crystal's structure and ground state.", "The crystal lies 57 meV per atom above another structure of this formula, one built by analogy with a form of PdPt₂Te₆, in space group P-31m."]}, "run_times": {"this_property": ["r²SCAN+rVV10 single point with electric field gradients (9 atoms, 1,800 k-points): 85 s on 16 vCPUs (Intel Xeon).", "r²SCAN+rVV10 single point with electric field gradients on a coarser k-mesh as a check (9 atoms, 800 k-points): 90 s on 4 vCPUs (Intel Xeon).", "r²SCAN+rVV10 single point (9 atoms, 432 k-points): 23 s on 16 vCPUs (Intel Xeon).", "Together these used 35 vCPU-minutes."]}}